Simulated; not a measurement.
{"formula": "SrZrCu4Al2", "space_group": "P-6m2", "property": "electric field gradients and quadrupole couplings", "method": {"name": "r²SCAN", "program": "dft", "known_error": "In our tests on 74 crystals, none a known magnet or with a U, 83 quadrupole couplings lay typically 10% from the measured ones, but small ones can be far off, and in four salts with nearly degenerate d orbitals Fe's Mössbauer splittings were mostly 1.6 to 3 times too large."}, "notes": ["The gradients are for atoms at rest. Vzz is the tensor's principal value of largest size. A coupling is the size of eQVzz/h, for the isotope's tabulated quadrupole moment Q (Stone, IAEA, INDC(NDS)-0833, 2021). A site's number counts its element's sites in the structure's order.", "The gradients are those of the magnetic state, whose order, uneven filling of the orbitals or slight distortion can give a site a gradient or an asymmetry that the structure's symmetry forbids. Where it makes a site's atoms differ, the largest is given. An NQR line leaves out the hyperfine field of that order, which would split it.", "The remaining notes are on the crystal's structure and ground state.", "r²SCAN can give a metal moments that are too large, or that the real one lacks, and can choose the wrong order."], "caution": "Some of these results are doubtful; see the notes after them.", "structure": {"cell": {"a": 4.274, "c": 9.028}, "sites": [["Sr", "1a", 0, 0, 0], ["Zr", "1d", "1/3", "2/3", 0.5], ["Cu", "2g", 0, 0, 0.348], ["Cu", "2h", "1/3", "2/3", 0.2159], ["Al", "2i", "2/3", "1/3", 0.3055]], "relaxed_in": "r²SCAN", "starting_structure": "a calculated one from the Open Quantum Materials Database"}, "values": {"sites": {"Sr": {"Vzz_1e21_V_per_m2": -2.61, "asymmetry": 0.0, "isotope": "87Sr", "quadrupole_coupling_size_MHz": 19.2, "highest_NQR_line_MHz": 3.21}, "Zr": {"Vzz_1e21_V_per_m2": -2.94, "asymmetry": 0.0, "isotope": "91Zr", "quadrupole_coupling_size_MHz": 12.5, "highest_NQR_line_MHz": 3.76}, "Cu1": {"Vzz_1e21_V_per_m2": 2.75, "asymmetry": 0.0, "Vzz_axis": "along c (towards a neighbouring Cu)", "isotope": "63Cu", "quadrupole_coupling_size_MHz": 14.6, "highest_NQR_line_MHz": 7.32}, "Cu2": {"Vzz_1e21_V_per_m2": 5.45, "asymmetry": 0.0, "Vzz_axis": "along c (towards a neighbouring Zr)", "isotope": "63Cu", "quadrupole_coupling_size_MHz": 29.0, "highest_NQR_line_MHz": 14.5}, "Al": {"Vzz_1e21_V_per_m2": 3.71, "asymmetry": 0.0, "isotope": "27Al", "quadrupole_coupling_size_MHz": 13.2, "highest_NQR_line_MHz": 3.95}}}, "ground_state": {"method": "r²SCAN", "program": "dft", "energy_above_hull_meV_per_atom": 79, "magnetic_order": "ferromagnetic", "kind_of_order_is_decided_in_this_method": false}, "notes_on_the_results": {"notes": ["By Löwdin's projections, Cu1's d orbitals hold 9.70 electrons, and dxy + dx²−y² − (dxz + dyz)/2 − dz² is −0.03, with z along the axis of Vzz; Cu2's d orbitals hold 9.72 electrons, and dxy + dx²−y² − (dxz + dyz)/2 − dz² is +0.03, with z along the axis of Vzz. These counts move charge from anions to cations, so they compare only between sites with like neighbours, and to about 0.03 electron. A positive imbalance makes Vzz more positive, but uneven p orbitals, which aren't counted, often outweigh it.", "At Sr, Zr and Al, a coarser mesh of k-points may change the gradient by up to a quarter, or by 0.04 × 10²¹ V/m² where it is small.", "The remaining notes are on the crystal's structure and ground state.", "The magnetic order is undecided, since no order with opposed spins was tried."]}, "run_times": {"this_property": ["r²SCAN single point with electric field gradients, 2 runs (8 atoms, spin-polarised): 35 s (1,575 k-points) and 83 s (3,249 k-points) on 16 vCPUs (AMD EPYC).", "r²SCAN single point (8 atoms, 864 k-points, spin-polarised): 1.9 min on 4 vCPUs (Intel Xeon).", "Together these used 39 vCPU-minutes."]}}